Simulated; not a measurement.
{"formula": "Sr2CaZn3Sn4", "space_group": "P-4m2", "property": "optical response and colour of a metal", "method": {"name": "r²SCAN", "program": "dft", "known_error": "In our tests on 21 metals, its reflectance near 633 nm missed the measured one by 4 percentage points in the median, but by 19 to 28 in copper, TiN and AuAl₂, and in an earlier test by 38 in VN."}, "notes": ["The spectrum is that of independent particles, without local fields or spin–orbit coupling. The free electrons' damping isn't calculated, but taken as 0.1 eV. The transitions between bands are smeared by 0.1 eV, and their lifetimes, which would smooth peaks and dips, are left out.", "A reflectance is a flat surface's at normal incidence, and the colour is that of its mirror reflection in daylight. They and ε are means over polarisations. The film is free-standing and has that mean ε, and the sunlight is AM1.5G. The sphere is far smaller than the wavelength, and a value for a range is a mean over photon energy. The dip is the lowest clear local minimum from 390 to 750 nm, and its place is only rough.", "The lowest plasmon is taken as the first energy at which ε₁ rises through zero with an ε₂ under 2, or under 5 if that zero is sharp. The strongest peak of energy loss can lie far higher. Over 8 eV ε₁ often grazes zero, so the plasmon can be many eV wide, and another zero could have counted. Its energy hasn't been tested against measurement."], "values": {"unscreened_plasma_energy_of_free_electrons_eV": 3.57, "least_unscreened_plasma_energy_over_polarisations_eV": 0.78, "polarisation_of_plasmon_and_onset": "across c", "lowest_plasmon_eV": 11.83, "interband_onset_eV": null, "reflectance_percent": {"450 nm": 55, "550 nm": 49, "633 nm": 54, "650 nm": 55}, "permittivity_at_633_nm": {"ε1": -0.25, "ε2": 23}, "dip_in_reflectance": {"wavelength_nm": 560, "reflectance_percent": 49}, "interband_ε2": {"0.5 eV": 30, "0.75 eV": 16, "1 eV": 17, "1.25 eV": 18, "1.5 eV": 24, "2 eV": 21, "3 eV": 16, "5 eV": 5.7}, "plasmonic_quality_−ε1/ε2_at_633_nm": 0.01, "colour_CIELAB": {"L*": 77, "a*": 3, "b*": -4, "C*": 5}, "sunlight_absorbed_by_an_opaque_piece_percent": 44, "daylight_through_a_10_nm_film_percent": 23, "width_of_hyperbolic_range_eV": 0.54, "absorption_of_a_small_sphere_in_water_um2_per_um3": {"400 to 700 nm": 14, "700 to 1350 nm": 5.8}, "mean_interband_ε2_from_800_to_2500_nm": 19}, "structure": {"cell": {"a": 4.712, "c": 12.029}, "sites": [["Sr", "2g", 0, 0.5, 0.2649], ["Ca", "1a", 0, 0, 0], ["Zn", "1b", 0.5, 0.5, 0], ["Zn", "2g", 0, 0.5, 0.6298], ["Sn", "1c", 0.5, 0.5, 0.5], ["Sn", "1d", 0, 0, 0.5], ["Sn", "2g", 0, 0.5, 0.8472]], "relaxed_in": "r²SCAN", "starting_structure": "a calculated one from the Alexandria database"}, "ground_state": {"method": "r²SCAN", "program": "dft", "energy_above_hull_meV_per_atom": 99, "magnetic_order": "none"}, "notes_on_the_results": {"notes": ["The free electrons' plasma energy is 3.57 eV (4.3 across c and 0.8 along c). The plasmon is given for light polarised across c, where the crystal conducts best. That polarisation's ε₁ first rises through zero at 1.34 eV, but with an ε₂ of 18 that is too damped to count as a plasmon. The lowest zero that is sharp, or has little loss, is the plasmon at 11.83 eV.", "Up to 8 eV, the mean ε₂ of the transitions between bands has a local peak of 25 at 1.8 eV. For light polarised across c, the ε₂ of the transitions between bands is already over 1 at 0.3 eV, the lowest energy that is looked at, so no onset is given. A clear window, in which it stays under 1 just above the plasmon, is looked for only where the plasmon lies under 5 eV.", "At 633 nm, by axis, ε is −0.58 + 15i across c and 0.42 + 38i along c. Depending on the polarisation, it reflects 50% across c and 63% along c, a contrast of 13 points.", "The absorption of a small sphere of it in water has no strong, clear peak between 0.5 and 5 eV, but rises to 94 μm² per μm³ by 5 eV. The sphere's plasmon needs ε₁ near −3.5 and a small ε₂.", "From 0.3 eV, the lowest energy that is looked at, to 0.84 eV the crystal is hyperbolic: ε₁ is negative for one polarisation and positive for another, and in both larger in size than ε₂. The loss matters least at 0.52 eV, where ε is −83 + 45i across c and 32 + 17i along c. Its upper end is set by the negative ε₁, and just beyond it ε is −19 + 19i across c."]}, "run_times": {"this_property": ["r²SCAN single point with independent-particle optics (10 atoms, 256 k-points, 128-point k-mesh for the optics, 151 bands, k·p interpolation between the k-points): 2.6 min on 4 vCPUs (AMD EPYC)."]}}